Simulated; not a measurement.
{"formula": "Ca2B6O11", "space_group": "P2_1/c", "property": "point defect", "of": {"defect": "interstitial O"}, "method": {"name": "HSE06 supercell at one k-point, with the atoms held where r²SCAN left them after a search in PBEsol, and corrected for its size", "program": "VASP 6.6.1, with our DFT code for the band gap and the permittivities, and pydefect 0.10.1 for the correction"}, "notes": ["Charges from 0 to −2 were calculated, in a supercell of 76 atoms whose images lie 8.6 Å apart. There, at one mean-value k-point, away from Γ, VASP relaxed nine defect structures with PBEsol, and then, with r²SCAN, the best at each charge that the defect held. A relaxation stops, often at its first step in the second functional, once it is predicted to gain under 4 meV more in the first or 8 meV in the second, and that gain is counted. One that runs out of steps may have up to 50 meV left. The size correction (after Kumagai and Oba) uses a static permittivity of 6.6 to 7.3 by axis.", "Each charge's spin was chosen at a k-point that splits degenerate levels, and in PBEsol unless another came close there, so a higher one may be the true one. Only its likeliest places were calculated, so a lower one may have been missed. Only the nearest neighbours are listed, so longer bonds may be left out.", "The remaining notes are on the crystal's structure and ground state.", "The gap in r²SCAN is typically 20 to 30% too narrow, by our tests."], "caution": "Some of these results are doubtful; see the notes after them.", "structure": {"cell": {"a": 8.568, "b": 10.724, "c": 8.631, "beta": 111.31}, "sites": [["Ca", "4e", 0.0251, 0.0085, 0.2814], ["Ca", "4e", 0.4157, 0.1615, 0.6406], ["B", "4e", 0.0092, 0.2495, 0.9881], ["B", "4e", 0.196, 0.237, 0.3073], ["B", "4e", 0.24, 0.6157, 0.6212], ["B", "4e", 0.2852, 0.6554, 0.1006], ["B", "4e", 0.287, 0.0635, 0.9599], ["B", "4e", 0.4163, 0.08, 0.267], ["O", "4e", 0.0709, 0.1988, 0.1543], ["O", "4e", 0.0803, 0.6527, 0.6261], ["O", "4e", 0.1142, 0.6351, 0.0287], ["O", "4e", 0.1437, 0.195, 0.4448], ["O", "4e", 0.2199, 0.5506, 0.463], ["O", "4e", 0.2239, 0.1241, 0.8075], ["O", "4e", 0.326, 0.5352, 0.7647], ["O", "4e", 0.3458, 0.7264, 0.6376], ["O", "4e", 0.362, 0.1803, 0.3462], ["O", "4e", 0.3983, 0.5582, 0.1378], ["O", "4e", 0.3997, 0.1189, 0.0959]], "relaxed_in": "r²SCAN", "starting_structure": "a calculated one from the Materials Project"}, "values": {"host_band_gap_eV": 7.52, "stable_charges": [0, -1, -2], "further_charges_may_be_stable": true, "transition_levels": [{"charges": "0/-1", "above_valence_band_eV": 2.67, "below_conduction_band_eV": 4.85}, {"charges": "-1/-2", "above_valence_band_eV": 3.58, "below_conduction_band_eV": 3.94}]}, "ground_state": {"method": "r²SCAN", "program": "our DFT code", "energy_above_hull_meV_per_atom": 0, "magnetic_order": "none"}, "notes_on_the_results": {"notes": ["VASP then ran HSE06 on three of the defect's structures and on the perfect cell, with the atoms held. Those are the states that were stable in r²SCAN or might become so, and the hybrid hasn't tested any other charge. The valence-band top is the perfect cell's highest level, moved by r²SCAN's step from its k-point to the true top, and the gap of 7.5 eV is HSE06's by our DFT code.", "As the Fermi level rises through the gap, the defect's charge goes from 0 to −1, then −2. (0/−1) lies 2.67 eV above the valence-band top and 4.85 eV below the conduction-band bottom. (−1/−2) lies 3.58 eV above the valence-band top and 3.94 eV below the conduction-band bottom. No positive state was found to be stable in the gap.", "Counting from the valence-band top, the study from r²SCAN's energies, in the same gap, has (0/−1) at 2.48 eV; (−1/−2) at 3.59 eV.", "At a charge of −2, it has 1 B at 1.37 Å. At a charge of −1, with one unpaired electron and 77% of the atoms' spin on one O, it has 1 B at 1.45 Å. At a charge of 0, it has 1 B at 1.41 Å and 1 O at 1.47 Å, and one O atom has moved 0.8 Å away from it.", "At a charge of 0, HSE06 leaves a force of 0.9 eV/Å, net of any in the perfect cell, on an atom, so that state might gain up to some tenths of an eV by relaxing.", "No run was made at a positive charge, since the search stops where PBEsol shows no level of the defect's own for more holes, so such a state isn't ruled out.", "HSE06 often makes so wide a gap too narrow, by a few tenths of an eV or, in the widest, by over 2 eV, so levels may lie further from one edge or both than is given, and one just inside the true gap may be missed."], "on_the_method": {"known_error": "This sort of defect wasn't checked systematically, but donors' levels deeper than 0.1 eV were 0.3 eV from measured ones on average, and anion vacancies' 0.5 eV."}}, "run_times": {"this_property": ["Our DFT code, r²SCAN single point (76 atoms, 16 k-points): 23 s on 16 vCPUs (Intel Xeon).", "Our DFT code, HSE06 single point (76 atoms, 8 k-points): 2.4 min on 32 vCPUs (Intel Xeon).", "Our DFT code, r²SCAN single point with band energies (76 atoms, 36 k-points, bands at 4 k-points): 23 s on 16 vCPUs (Intel Xeon).", "Our DFT code, r²SCAN DFPT Γ-point phonons, permittivity and Born charges with their ground state (76 atoms, 16 k-points, further k-points of its own for the field's response): 12 min on 16 vCPUs (Intel Xeon).", "pydefect, finite-size charge corrections, 8 runs: 2 to 4 s each on 4 vCPUs, summing to 19 s.", "Its runs, timed or not, include those on the perfect crystal, and the semilocal search for the defect's structures."]}}